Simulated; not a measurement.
{"material": "bilayer NiCl₂", "family": "bilayers of layered halides, oxides and other crystals", "design": {"layer": "NiCl2"}, "joint": "bilayer NiCl₂", "method": "Two layers in vacuum, at 0 K, with their atoms and lattice relaxed in r²SCAN+rVV10 (PAW, 500 eV, and 700 eV for the lattice). They are also pressed up to 1.2 Å closer and relaxed again, and the lower minimum is kept. Stiffnesses are those between the layers' centres of mass, with each plane of atoms free to move as a whole, and that for shear is the mean of two directions. The parted layers keep the joint's lattice. Where a crystal has two unlike gaps that alternate, only one is calculated. Band gaps are found on a k-mesh, where any spin–orbit shift is r²SCAN's, and any shift to HSE06 is interpolated from a mesh that may be coarser. Energies and forces have no spin–orbit coupling or dipole correction. No other stacking, magnetic order or charge-density wave is sought.", "check_against_measurements": {"summary": "The gap was compared with those of 43 bulk crystals (Crystallography Open Database), 36 of them with halogens outermost. On the 40 that gave a value it was 0.02 Å too wide on average, and 0.11 Å off in a change between two of them, against 1.0 Å for predicting none. Only three had gaps under 2 Å, which came out about 0.16 Å too narrow, and without them the error is 0.09 Å against 0.46. All but one had at most 8 atoms in a layer's cell, as only half of the list does. The comparison leaves out hydroxides, which are unchecked, and five layers with pnictogens outermost that had been compared earlier, one of which was 1.1 Å wider than its bulk crystal. The stiffnesses were compared with 13 crystals' each, nearly all from a bulk crystal's elastic constants or vibrations, which needn't be a bilayer's. A change in the shear stiffness was off by a factor of 2.3, against 2.7 for predicting none, and one in the normal stiffness by a factor of 2.6, which is no better than predicting none. Without that same pnictogen the factors are 1.5 and 1.9. The work of separation is unchecked.", "properties": {"gap between the layers": {"bar": "met", "least_change_taken_as_resolved": "0.35 Å"}}, "failed": {"normal stiffness": "an error in a change of 0.96 in the logarithm, against a bar of 0.25 and 0.88 for predicting no change"}}, "start": "The layers began as they lie in a measured crystal, of space group 166 (the Crystallography Open Database's entry 2310380; Ferrari et al., Acta Crystallographica 16, 846, 1963). Their gap began at 3.08 Å. Once relaxed, they were pressed 1.2 Å closer and relaxed again, which led to the same energy, within 0.002 J/m².", "spins": "The spins began parallel. In one layer as it began, they lower the cell's energy by 1.53 eV. The cell's moment is 4.00 μB.", "k_mesh": [18, 18], "values": {"normal_stiffness_GPa_per_nm": 51.2, "breathing_mode_per_cm": 37.1, "breathing_mode_share_of_rigid_motion": 1.0, "shear_stiffness_GPa_per_nm": 11.5, "shear_modes_per_cm": [17.6, 17.7], "gap_between_outermost_nuclei_angstrom": 3.112, "nearest_atoms": "Cl–Cl", "nearest_distance_angstrom": 3.69, "work_of_separation_J_per_m2": 0.217, "rigid_pull_angstrom_and_J_per_m2": [[-0.3535, 0.0515], [-0.1735, 0.01], [0.0065, 0.0], [0.1865, 0.0075], [0.3665, 0.0237], [0.5465, 0.0432], [0.7265, 0.0632], [0.9065, 0.082], [1.0865, 0.0988]], "one_layer_as_it_lies_in_the_joint": {"method": "HSE06 without spin–orbit coupling", "band_gap_eV": 4.21}, "bilayer": {"method": "HSE06 without spin–orbit coupling", "band_gap_eV": 4.15}}, "structure_before_relaxing": {"lattice_angstrom": [[3.483, 0.0, 0.0], [-1.7415, 3.0164, 0.0], [0.0, 0.0, 22.68]], "symbols": ["Ni", "Cl", "Cl", "Ni", "Cl", "Cl"], "positions_angstrom": [[0.0, 0.0, 8.44], [0.0, 2.011, 7.079], [1.742, 1.005, 9.801], [1.742, 1.005, 14.24], [0.0, 0.0, 12.879], [0.0, 2.011, 15.601]], "layer": [0, 0, 0, 1, 1, 1]}, "structure": {"lattice_angstrom": [[3.4483, 0.0, 0.0], [-1.7241, 2.9863, 0.0], [0.0, 0.0, 22.68]], "symbols": ["Ni", "Cl", "Cl", "Ni", "Cl", "Cl"], "positions_angstrom": [[0.0, 0.0, 8.461], [0.0, 1.991, 7.139], [1.724, 0.995, 9.781], [1.724, 0.995, 14.213], [0.0, 0.0, 12.893], [0.0, 1.991, 15.535]], "layer": [0, 0, 0, 1, 1, 1]}, "run_times": ["r²SCAN+rVV10 single points (3 atoms): 10 s on 4 vCPUs (Intel Xeon).", "r²SCAN+rVV10 single points (3 atoms): 4 s on 16 vCPUs (AMD EPYC).", "r²SCAN+rVV10 relaxation of the lattice in the DFT code, 2 runs (6 atoms): 40 to 80 s each on 16 vCPUs (AMD EPYC).", "r²SCAN+rVV10 relaxation, 3 runs (3 to 6 atoms): 9 to 21 s each on 16 vCPUs (AMD EPYC, Intel Xeon).", "r²SCAN+rVV10 single points, 13 runs (6 atoms): 9 to 334 s each on 16 vCPUs (AMD EPYC, Intel Xeon).", "r²SCAN+rVV10 band edges, 4 runs (3 to 6 atoms): 5 to 8 s each on 16 vCPUs (AMD EPYC).", "HSE06 band edges, 2 runs (3 to 6 atoms): 83 to 108 s each on 16 vCPUs (AMD EPYC, Intel Xeon)."]}